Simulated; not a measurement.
{"formula": "SmCrS3", "space_group": "Pnma", "property": "band gap and magnetic moments under pressure", "method": {"name": "r²SCAN, from cells of slightly less and more volume with the shape and atoms relaxed, at 0 K", "program": "our DFT code", "known_error": "In our tests of r²SCAN on nine mostly stiff crystals without moments, the gap's dE/d ln V was on average 1.0 eV from the measured one and its dE/dP 7 meV per GPa, though a soft crystal's error per GPa can be many times that, and those tests say nothing of a magnet's slopes; none of those tests used our PAW files with 4f in the core."}, "notes": ["With 4f held in the core, the band edges are those of the other electrons, and the real crystal may have a 4f level between them.", "The remaining notes are on the crystal's structure and ground state.", "The measured crystal that matches it was made under high pressure, and may be only metastable at normal pressure.", "Sm is calculated as trivalent, with its 4f electrons held in the core, so their moment and levels are left out. Its PAW file is pslibrary's, regenerated with an added f projector that was set by agreement with VASP.", "Sm's empty 4f level may really lie below the conduction band, and narrow the gap.", "r²SCAN can choose the wrong magnetic order, or give one to a crystal that really has none."], "caution": "Some of these results are doubtful; see the notes after them.", "structure": {"cell": {"a": 7.668, "b": 3.749, "c": 13.037}, "sites": [["Sm", "4c", 0.0908, 0.25, 0.1712], ["Cr", "4c", 0.345, 0.25, 0.949], ["S", "4c", 0.1943, 0.25, 0.7894], ["S", "4c", 0.3394, 0.25, 0.5058], ["S", "4c", 0.4833, 0.25, 0.1113]], "relaxed_in": "r²SCAN", "starting_structure": "a calculated one from the Materials Project"}, "values": {"gap_slope_with_pressure_meV_per_GPa": -5.7, "gap_slope_with_log_volume_eV": 0.54, "least_direct_gap_slope_with_log_volume_eV": 0.54, "log_moment_slope_with_log_volume": 0.31, "hydrostatic_bulk_modulus_GPa": 94.7}, "ground_state": {"method": "r²SCAN", "program": "our DFT code", "energy_above_hull_meV_per_atom": 0, "band_gap_eV": 0.65, "magnetic_order_without_4f_moments": "antiferromagnetic"}, "notes_on_the_results": {"notes": ["With 2% less and more volume (steps of 0.02 in ln V), and the shape and atoms relaxed, in the same magnetic order, the pressure changes by +1.99 and −1.80 GPa, which is a bulk modulus of 94.7 GPa. Each 1% of volume changes a by 0.46%, b by 0.29% and c by 0.25%.", "The r²SCAN gap changes by −13 meV when squeezed and by +8 meV when stretched, so dE/d ln V is 0.54 eV and dE/dP is −5.7 meV per GPa. The two sides differ, so that slope is rough.", "The gap stays direct, so the least direct gap has nearly the same slope.", "The integral of the spin density's size, which is 0.68 μB per atom, changes by −0.63% when squeezed and by +0.61% when stretched, so d ln m/d ln V is 0.31.", "A slope of under 1 eV in the volume is within the method's error, so even its sign is unsure.", "The remaining notes are on the crystal's structure and ground state.", "Against the structure on which the magnetic orders were first compared, the lowest one's relaxation strains the crystal by up to 1.6% and shifts atoms by up to 0.07 Å.", "Without a U, the gap in r²SCAN of a compound with moments on an open d shell can be several times too narrow."]}, "run_times": {"this_property": ["Our DFT code, r²SCAN relaxation in a fixed cell, 8 runs (20 atoms, 112 k-points, spin-polarised): from 41 s (2 steps) to 72 s (4 steps) on 16 vCPUs (AMD EPYC), summing to 7.8 min.", "Our DFT code, r²SCAN single point with band energies, 3 runs (20 atoms, 112 k-points, bands at 39 k-points, spin-polarised): 26 to 28 s each on 16 vCPUs (AMD EPYC), summing to 81 s.", "Together these used 2.4 vCPU-hours."]}}